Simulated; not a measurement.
{"formula": "In2S3", "space_group": "I4_1/amd", "property": "relaxed structure and formation energy", "method": {"name": "r²SCAN", "program": "dft", "known_error": "On compounds other than oxides and halides in our tests, it missed measured formation enthalpies by 0.06 eV per atom and volumes by 1.6% on average. Its competing phases and elements may have used one too. Put on one zero, their energies agreed within 0.13 meV per atom in nine of ten, but about one magnetic run in fifty ended in another state."}, "notes": ["A learned potential took the relaxation's first steps, and DFT finished it. No distortion of lower symmetry was looked for, except any that an order of spins or orbitals brings, so the crystal may be unstable against one.", "The hull is built from a list of measured and predicted phases of these elements, in the same method. Most of those were relaxed by a learned potential and then loosely by DFT, which in a few left the potential's cell as it was.", "A label such as In1 counts that element's sites, in the structure's order.", "The formation energy is relative to tetragonal In and orthorhombic S₈.", "The gap in r²SCAN is typically 20 to 30% too narrow, by our tests."], "caution": "Some of these results are doubtful; see the notes after them.", "values": {"formation_energy_eV_per_atom": -0.767, "energy_above_hull_meV_per_atom": 0, "cohesive_energy_eV_per_atom": 3.5, "band_gap_eV": 1.4, "density_g_per_cm3": 4.5, "volume_Å3_per_atom": 24.06, "magnetic_order": "none", "dimensions_of_bonding": 3, "is_polar": false, "nearest_neighbours_Å": {"In–S": 2.48}, "neighbours": {"In1": "6 S (2 at 2.54 and 4 at 2.68 Å) [InS₆ octahedron]", "In2": "4 S (2 at 2.48 and 2 at 2.49 Å) [InS₄ tetrahedron, angles 105 to 114°]", "In3": "6 S (2 at 2.56, 2 at 2.66 and 2 at 2.71 Å) [InS₆ octahedron, angles 81 to 98°]", "S1": "4 In (1 at 2.48, 1 at 2.66 and 2 at 2.68 Å)", "S2": "3 In (1 at 2.54 and 2 at 2.56 Å)", "S3": "4 In (1 at 2.49, 1 at 2.66 and 2 at 2.71 Å)"}, "shortest_distances_of_other_pairs_Å": {"In–In": 3.56}, "lowest_mixture_of_other_formulas": [{"formula": "In11S16", "space_group": "P-4m2", "share_of_atoms": 0.982, "formation_energy_eV_per_atom": -0.744, "structure_is_from": "the Materials Project"}, {"formula": "S", "share_of_atoms": 0.018}], "energy_above_that_mixture_meV_per_atom": -36}, "measured": ["Measured at 293 K: a = 7.620 Å and c = 32.360 Å (Lafond et al., Chemistry of Materials, 2011; COD 4000813). The relaxed volume is 2.5% larger. In the measured cell, the relaxed fractional coordinates put every atom within 0.03 Å of its measured place.", "The measured enthalpy of formation is −0.74 eV per atom, at 298 K, taken here to be of the form with space group I4_1/amd (quoted by Stevanović et al., Physical Review B, 2012).", "The measured band gap is about 2.1 eV, at an unstated temperature, taken here to be of the form with space group I4_1/amd (quoted by Ruiz-Fuertes et al., arXiv:0711.3702, 2007).", "The measured optical gap is 2.1 eV, at an unstated temperature, on a film, taken here to be of the form with space group I4_1/amd (quoted by Hamici et al., arXiv:1806.03946, 2018).", "The measured bulk modulus is 57 ± 4 GPa, at 300 K, by x-ray diffraction under pressure, on a powder (Gallego-Parra et al., Physical Chemistry Chemical Physics, 2021).", "The measured heat capacity is 22.92 J/(K·mol of atoms), at 298.15 K, by relaxation and Tian–Calvet calorimetry (Růžička et al., Materials, 2024).", "The measured standard entropy is 31.92 J/(K·mol of atoms), at 298.15 K, from low-temperature heat capacities (Růžička et al., Materials, 2024).", "The measured linear thermal expansion is 11.7 × 10⁻⁶/K, in the basal plane, a mean, from 309 to 704 K, by x-ray diffraction, on a powder (Pistor et al., Acta Crystallographica Section B: Structural Science, Crystal Engineering and Materials, 2016). Expansion usually quickens as a crystal warms, so a value that takes in higher temperatures tends to lie above the one at 300 K.", "The measured highest Raman-active phonon that isn't an LO mode is 365 cm⁻¹, by Raman spectroscopy, on a film (Ali et al., Scientific Reports, 2022).", "A measured enthalpy of formation is usually for about 298 K, and from the elements in their standard states. It includes zero-point motion and the heat that the compound and its elements take up from 0 K, which a calculated formation energy leaves out.", "A measured gap includes the effects of vibrations and of spin–orbit coupling, which usually narrow it, and an optical one is lower again by the exciton's binding. Where the gap is indirect, a value that isn't said to be direct or indirect may be the lowest direct gap.", "Measured: band gap 2.0 eV (β).", "Measured: band gap 2.0 eV (beta, tetragonal, single crystal, optical absorption).", "Measured: band gap 2.1 eV.", "Measured: cohesive energy 3.45 eV per atom (heats of formation).", "Measured: density 4.63 g/cm³ (β, 300 K).", "Measured: density 4.63 g/cm³.", "Measured: formation enthalpy -82.8 kcal/mol, or -0.718 eV/atom (Knudsen mass spectrometry).", "Measured: formation enthalpy -85 kcal/mol, or -0.737 eV/atom (298 K).", "Measured: formation enthalpy -355.6 kJ/mol (298 K).", "Measured: volume 23.49 Å³/atom (293 K, diffraction)."], "structure": {"origin_choice": 2, "cell": {"a": 7.678, "c": 32.653}, "sites": [["In", "8c", 0, 0, 0], ["In", "8e", 0, 0.25, 0.2045], ["In", "16h", 0, 0.018, 0.6679], ["S", "16h", 0, 0.0066, 0.7493], ["S", "16h", 0, 0.0118, 0.0778], ["S", "16h", 0, 0.0217, 0.4129]], "relaxed_in": "r²SCAN", "before_relaxation": {"source": "a measured one from the Crystallography Open Database", "space_group": "I4_1/amd", "origin_choice": 2, "cell": {"a": 7.62, "c": 32.36}, "sites": [["In", "8c", 0, 0, 0], ["In", "8e", 0, 0.25, 0.2045], ["In", "16h", 0, 0.0196, 0.6675], ["S", "16h", 0, 0.0065, 0.7491], ["S", "16h", 0, 0.0097, 0.0783], ["S", "16h", 0, 0.022, 0.4131]]}}, "notes_on_the_results": {"notes": ["Through their 6 S, In1 and In3 each share edges with 6 In, and corners with 4 In (In–S–In 116 to 129°). Through its 4 S, In2 shares corners with 12 In (In–S–In 116 to 129°).", "Another structure of this formula, a measured one (COD 7221366) in space group R-3c, lies 21 meV per atom above the crystal.", "Not all of this formula's structures in our list were calculated, and another may lie nearer to the crystal in energy than the one that is 21 meV per atom higher.", "The relaxed crystal is itself among the listed phases, one from the Materials Project, and the Materials Project or the COD lists a sample in its space group.", "No moments survive from a start with parallel spins.", "Whether the band gap is direct is left open, since the calculated cell is nearly 3 copies of a smaller one, whose bands it folds together."]}, "run_times": {"relaxation_and_ground_state": ["The learned potential PET-MAD, first guess at the structure, which DFT may not use (40 atoms): 15 s on 4 vCPUs (Intel Xeon).", "r²SCAN single point, 2 runs (40 atoms): 20 s (9 k-points, spin-polarised) and 67 s (75 k-points) on 4 vCPUs (Intel Xeon).", "r²SCAN relaxation (40 atoms, 9 k-points, 6 steps): 43 s on 4 vCPUs (Intel Xeon Platinum 8488C).", "r²SCAN single point with band energies (40 atoms, 9 k-points, bands at 21 k-points): 3 s on one H100 GPU.", "r²SCAN single point with band energies (40 atoms, 9 k-points, bands at 15 k-points): 37 s on 4 vCPUs (Intel Xeon 6975P-C).", "Together these used 12 vCPU-minutes and 3 s of an H100."]}}